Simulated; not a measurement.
{"formula": "Y2Ni4RuGe3", "space_group": "P-4m2", "property": "orbital make-up of the electronic states", "method": {"name": "r²SCAN, with Löwdin's projections of the states", "program": "our DFT code", "known_error": "In our tests on 61 crystals, our DFT code and VASP agreed within 0.05 eV on a centre and 1 point on a share nine times in ten, but another choice of orbitals often changes a share by 10 to 60% of itself, and typically moves a centre by 0.1 eV, or by 0.3 for an early metal's d and 0.7 for a metal's p."}, "notes": ["Our DFT code projects the states on free atoms' orbitals, made orthogonal by Löwdin's method, and our own script averages over energy, so counts and shares are approximate.", "A shell's centre is the mean energy of the middle 80% of its filled states, over all its element's atoms, and its marks are the means around their 10% and 90% points. Its count includes its share of the bonds, so a formally empty shell has one too.", "Energies are from the Fermi level, and states are counted down to −12 eV, or −17 for Y 4d, Ge 4s and Ge 4p. A shell may have gaps between its marks, so its centre is a mean and needn't be a level. Weight in a distant band can pull a mark far out, and the centre too.", "Densities of states are of both spins, and are converged to about 5%, except beside narrow peaks and in dips. Those at the Fermi level are averaged over about 0.1 eV, so beside a steep edge they take in its tail.", "The rest of the states lies in shells that aren't named, such as most elements' outer s, or in no orbital, as between the atoms. Most metals' empty p shells aren't projected on, so their neighbours' counts and shares take in part of that weight.", "The d shell of Y is wide enough to take in part of the neighbours' states, so its weight in the filled states and at the Fermi level can be too high.", "The remaining notes are on the crystal's structure and ground state.", "r²SCAN can give a metal moments that are too large, or that the real one lacks, and can choose the wrong order."], "caution": "The crystal's structure or ground state is in some doubt; see the notes after the results.", "structure": {"cell": {"a": 3.986, "c": 9.924}, "sites": [["Y", "2g", 0, 0.5, 0.2467], ["Ni", "1a", 0, 0, 0], ["Ni", "1b", 0.5, 0.5, 0], ["Ni", "2g", 0, 0.5, 0.6345], ["Ru", "1c", 0.5, 0.5, 0.5], ["Ge", "1d", 0, 0, 0.5], ["Ge", "2g", 0, 0.5, 0.8712]], "relaxed_in": "r²SCAN", "starting_structure": "a calculated one from the Alexandria database"}, "values": {"filled_shells": {"Y 4d": {"electrons_per_atom": 2.1, "centre_eV": -2.7, "lower_mark_eV": -7.6, "upper_mark_eV": -0.4}, "Ni 3d": {"electrons_per_atom": 8.8, "centre_eV": -2.28, "lower_mark_eV": -3.8, "upper_mark_eV": -1.0}, "Ru 4d": {"electrons_per_atom": 7.4, "centre_eV": -2.81, "lower_mark_eV": -4.8, "upper_mark_eV": -0.7}, "Ge 4s": {"electrons_per_atom": 1.4, "centre_eV": -9.43, "lower_mark_eV": -10.5, "upper_mark_eV": -5.2}, "Ge 4p": {"electrons_per_atom": 3.2, "centre_eV": -3.6, "lower_mark_eV": -5.5, "upper_mark_eV": -0.9}}, "states_at_the_fermi_level_per_eV_per_atom": 0.56, "mean_states_per_eV_per_atom_in_ranges_from_the_fermi_level": {"−1.5 to 0 eV": 0.82, "−0.3 to 0 eV": 0.69, "0 to 0.3 eV": 0.54, "0 to 1.5 eV": 0.55}, "shares_at_the_fermi_level_percent": {"Ni 3d": 43, "Ge 4p": 19, "Y 4d": 18, "Ru 4d": 11, "Ge 4s": 2, "the rest": 7}, "states_at_the_fermi_level_per_eV_per_atom_of_its_element": {"Y 4d": 0.5, "Ni 3d": 0.61, "Ru 4d": 0.62, "Ge 4s": 0.031, "Ge 4p": 0.36}}, "ground_state": {"method": "r²SCAN", "program": "our DFT code", "energy_above_hull_meV_per_atom": 52, "magnetic_order": "ferromagnetic"}, "notes_on_the_results": {"notes": ["Within 1.5 eV of the Fermi level the density of states, per eV and atom and averaged over about 0.1 eV, is highest (1.60) at the lower end of that range. Within 1.5 eV of the Fermi level it is lowest (0.41) at the upper end of that range.", "The remaining notes are on the crystal's structure and ground state.", "The ground state leaves out spin–orbit coupling, which is strong on Ru, and can change or remove the moments, and with them the order and any gap."]}, "run_times": {"this_property": ["Our DFT code, r²SCAN single point with density of states (10 atoms, 324 k-points, 2,023-point k-mesh for the density of states, spin-polarised): 93 s on 16 vCPUs (AMD EPYC)."]}}